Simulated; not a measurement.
{"formula": "Li4FeN2", "space_group": "P-1", "property": "band gap", "method": {"name": "HSE06, without phonons or spin–orbit coupling", "program": "dft", "known_error": "In our tests on 44 magnetic insulators of 3d metals, HSE06 missed the measured gap, mostly an edge of absorption, by 0.7 eV on average, and was usually too wide."}, "notes": ["Whether the gap is direct is judged in the zone of the magnetic cell, which is twice as large as the crystal's primitive cell and folds its bands.", "HSE06 can open a false gap in a magnetic chalcogenide, pnictide or intermetallic compound of V, Cr, Fe, Co or Ni that is really a metal, or make a real gap far too wide: in one of our tests three times the measured one.", "The remaining notes are on the crystal's structure and ground state.", "r²SCAN can choose the wrong magnetic order, or give one to a crystal that really has none.", "r²SCAN puts the magnetic metals Cr, Fe and Co too low in energy beside many of their compounds, so this crystal's energy above the hull may be too high."], "caution": "The crystal's structure or ground state is in some doubt; see the notes after the results.", "values": {"band_gap_eV": 1.65, "gap_type": "direct", "least_direct_gap_eV": 1.65}, "structure": {"cell": {"a": 5.162, "b": 5.766, "c": 6.701, "alpha": 90.11, "beta": 110.13, "gamma": 114.69}, "sites": [["Li", "2i", 0.0344, 0.1337, 0.1391], ["Li", "2i", 0.0845, 0.1607, 0.6396], ["Li", "2i", 0.1736, 0.5685, 0.4123], ["Li", "2i", 0.2205, 0.6109, 0.9398], ["Fe", "2i", 0.4838, 0.9966, 0.3214], ["N", "2i", 0.0973, 0.7757, 0.1536], ["N", "2i", 0.1396, 0.792, 0.6614]], "relaxed_in": "r²SCAN", "starting_structure": "a calculated one from the Materials Project"}, "ground_state": {"method": "r²SCAN", "program": "dft", "energy_above_hull_meV_per_atom": 103, "band_gap_eV": 0.82, "magnetic_order": "antiferromagnetic", "kind_of_order_is_decided_in_this_method": false}, "notes_on_the_results": {"notes": ["The remaining notes are on the crystal's structure and ground state.", "The crystal's relaxation began in space group Immm with 7 atoms in the primitive cell, and didn't keep that symmetry.", "The magnetic order is undecided, since the orders that were compared may have ended in different structures or states.", "Against the structure on which the magnetic orders were first compared, the lowest one's relaxation strains the crystal by up to 16.2% and shifts atoms by up to 1.39 Å."]}, "run_times": {"this_property": ["HSE06 single point with band energies (28 atoms, 24 k-points, bands at 6 k-points, spin-polarised): 8.5 min on 16 vCPUs (Intel Xeon).", "PBEsol+U single point (28 atoms, 8 k-points, spin-polarised): 13 s on 4 vCPUs (Intel Xeon).", "PBEsol+U single point (28 atoms, 8 k-points, spin-polarised): 10 s on 16 vCPUs (Intel Xeon).", "PBEsol+U search for the lowest filling of the orbitals (28 atoms, 8 k-points, spin-polarised, light settings): 37 s on 4 vCPUs (Intel Xeon).", "HSE06 single point with band energies (28 atoms, 24 k-points, bands at 6 k-points, spin-polarised): 11 min on 16 vCPUs (Intel Xeon).", "Together these used 5.4 vCPU-hours."]}}